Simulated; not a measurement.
{"formula": "CsMn2GeCl8", "space_group": "P-3", "property": "refractive index and optical absorption", "method": {"name": "r²SCAN+U+rVV10 by independent particles, moved to HSE06's gap, without excitons, local fields, phonons or spin–orbit coupling", "program": "dft", "known_error": "We have no test on magnets, and in our tests on 54 other crystals with direct gaps over 1.2 eV, it missed the refractive index measured below the gap by 3% on average."}, "notes": ["In a magnet one shift for all transitions is crude, and those within an ion's own shell, which colour many such crystals, are missing.", "HSE06 can hold up moments and open a false gap in a compound that is really a metal, as many with one d electron or a mixed valence are.", "The onsets share the error of HSE06's gap. We have no test on such magnets, and in our tests on 44 magnetic insulators of 3d metals HSE06 missed the measured gap by 0.7 eV on average.", "The remaining notes are on the crystal's structure and ground state.", "In our tests on five chlorides and bromides, the gap in r²SCAN with a U was up to 1.5 eV too narrow.", "r²SCAN+U+rVV10 can choose the wrong magnetic order, or give one to a crystal that really has none."], "caution": "The crystal's structure or ground state is in some doubt; see the notes after the results.", "values": {"refractive_index_at_long_wavelengths": 1.95, "electronic_permittivity": 3.8, "refractive_index_at_589_nm": 2.28, "refractive_index_at_589_nm_by_polarisation": {"across c": 2.12, "along c": 2.57}, "birefringence_at_long_wavelengths": 0.028, "birefringence_at_589_nm": 0.447, "abbe_number": null, "onset_of_direct_absorption_at_1_per_μm_eV": 1.94, "onset_above_band_gap_eV": 0.93, "onset_of_direct_absorption_at_10_per_μm_eV": 2.25, "direct_absorption_at_589_nm_per_μm": 4.0, "efficiency_of_an_ideal_solar_cell_0.5_μm_thick_by_direct_absorption_percent": 10.2}, "structure": {"cell": {"a": 6.348, "c": 9.088}, "sites": [["Cs", "1a", 0, 0, 0], ["Mn", "2d", "1/3", "2/3", 0.266], ["Ge", "1b", 0, 0, 0.5], ["Cl", "2d", "1/3", "2/3", 0.0142], ["Cl", "6g", -0.0249, 0.3027, 0.341]], "relaxed_in": "r²SCAN+U+rVV10 (U = 1.7 eV on Mn)", "starting_structure": "a calculated one from the Alexandria database"}, "ground_state": {"method": "r²SCAN+U+rVV10", "program": "dft", "energy_above_hull_meV_per_atom": 138, "magnetic_order": "ferromagnetic", "kind_of_order_is_decided_in_this_method": false}, "notes_on_the_results": {"notes": ["Every transition is moved up by 0.72 eV, which makes the least direct gap 1.87 eV, as in HSE06. The band gap in HSE06 is 1.02 eV, and without a phonon or the flip of a spin nothing is absorbed between the two.", "The transition across r²SCAN+U+rVV10's least direct gap, at Γ, is weak: its Kane energy 2|p|²/m is 0.46 eV, as a mean over polarisations (0.69 across c and 0.00 along c). That is summed over the 2 transitions within about 0.03 eV of the lowest. The first transition at that point whose mean Kane energy is 1 eV or more lies 2.80 eV higher.", "Some polarisation reaches 1 per μm at 1.91 eV, and at 2.06 eV all of them do, a spread of 0.15 eV. By axis, it is first reached at 1.91 eV across c and 2.06 eV along c.", "Up to 9 eV, the mean ε₂, smoothed by 0.1 eV, has peaks of 1.9 at 2.3 eV, 0.86 at 3.5 eV, 2.9 at 4.6 eV and 3.3 at 6.7 eV.", "Light of 589 nm lies above the direct gap, so the index there is the real part of a complex one, which we haven't tested and which can change fast with the wavelength. The mean index doesn't rise from 656 nm to 486, where it is 2.17 and 1.85, so it has no Abbe number.", "Sunlight (AM1.5G) offers 47.2 mA/cm² above the band gap of 1.02 eV, of which a film 500 nm thick on a mirror, with no reflection at its front, absorbs 15.8 by direct transitions. With only the radiative loss of a perfect absorber with that gap, a film's efficiency would be 10.2%.", "The remaining notes are on the crystal's structure and ground state.", "The magnetic order is undecided, since the lowest states are too close to rank with confidence.", "The gap depends on the order: in r²SCAN+U+rVV10 and on the same k-points, another state, with opposed spins and no net moment, has a gap that is 0.18 eV wider."]}, "run_times": {"this_property": ["HSE06 single point with band energies (12 atoms, 24 k-points, bands at 3 k-points, spin-polarised): 55 s on 16 vCPUs (Intel Xeon).", "r²SCAN+U+rVV10 single point with independent-particle optics (12 atoms, 150 k-points, 75-point k-mesh for the optics, 127 bands, k·p interpolation between the k-points, spin-polarised): 21 s on 16 vCPUs (AMD EPYC).", "r²SCAN+U+rVV10 single point with independent-particle optics (12 atoms, 150 k-points, 1 k-point for the optics, 29 empty bands, spin-polarised): 54 s on 16 vCPUs (Intel Xeon).", "Together these used 35 vCPU-minutes."]}}